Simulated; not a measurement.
{"formula": "MnNi4Au", "space_group": "F-43m", "property": "Mössbauer parameters", "of": {"nucleus": "197Au"}, "method": {"name": "r²SCAN", "program": "dft", "known_error": "In our tests on ten salts, and no alloy, its splittings missed the measured ones by 0.4 mm/s on average, and by as much where they were small."}, "notes": ["The parameters are for atoms at rest. They are calculated with harder PAW data than usual. Velocities are for the γ ray of 77.3 keV.", "The hyperfine field rests on the calculated magnetic order, leaves out its orbital and dipolar parts, which can be as large, and isn't given as a value. It has hardly been tested at this nucleus, and may be several times off.", "The values leave out spin–orbit coupling.", "The remaining notes are on the crystal's structure and ground state.", "r²SCAN can give a metal moments that are too large, or that the real one lacks, and can choose the wrong order."], "structure": {"cell": {"a": 6.66}, "sites": [["Mn", "4a", 0, 0, 0], ["Ni", "16e", 0.6249, 0.6249, 0.6249], ["Au", "4c", 0.25, 0.25, 0.25]], "relaxed_in": "r²SCAN", "starting_structure": "a calculated one from the Alexandria database"}, "values": {"sites": {"Au": {"isomer_shift_mm_per_s": null, "quadrupole_splitting_mm_per_s": 0, "contact_hyperfine_field_T": null}}}, "ground_state": {"method": "r²SCAN", "program": "dft", "energy_above_hull_meV_per_atom": 87, "magnetic_order": "ferromagnetic"}, "notes_on_the_results": {"notes": ["At Au the isomer shift comes out as +1.40 mm/s.", "At Au the calculation gives a contact hyperfine field of −76.9 T, counted as positive along the crystal's net spin moment.", "By Löwdin's projections, Au's d orbitals hold 9.69 electrons. These counts move charge from anions to cations, so they compare only between sites with like neighbours, and to about 0.03 electron.", "The isomer shift is against a source in Pt, from the density at the nucleus by a straight line that is fitted to the measured shifts of 12 sites. It misses those by nearly a fifth of their range, so the shift isn't given as a value."]}, "run_times": {"this_property": ["r²SCAN single point with electric field gradients, 2 runs (6 atoms, spin-polarised, 800 eV cutoff): 2.5 min (14×14×14 k-mesh) and 3.8 min (17×17×17 k-mesh) on 4 vCPUs (AMD EPYC).", "r²SCAN single point (6 atoms, 11×11×11 k-mesh, spin-polarised): 55 s on 4 vCPUs (AMD EPYC).", "Together these used 29 vCPU-minutes."]}}